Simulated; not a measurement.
{"formula": "C22H26Br2CuN2O4", "space_group": "P-1", "property": "relaxed structure and formation energy", "method": {"name": "r²SCAN+rVV10", "program": "dft", "known_error": "On molecular and organic crystals with hydrogen in our tests, none with a Hubbard U, it put 14 formation energies 0.1 eV per atom below their measured enthalpies, and made volumes 5% too small, on average. Its competing phases and elements may have used any of our builds. Put on one zero, their energies agreed within 0.13 meV per atom in nine of ten, but about one magnetic run in fifty ended in another state."}, "notes": ["The hull is built from a list of measured and predicted phases of these elements, in the same method. Most of those were relaxed by a learned potential and then loosely by DFT, which in a few left the potential's cell as it was.", "In our tests the cohesive energies of 22 transition metals missed by 0.4 eV per atom on average, and a compound carries its elements' errors in proportion.", "The formation energy leaves out zero-point energy, which matters with so much hydrogen.", "The cohesive energy is relative to free atoms, and not to free molecules.", "An organic compound can lie far above the hull and still keep, since its bonds change only over high barriers.", "The groups are judged by their atoms' distances, and leave out bonds to metals.", "A label such as H1 counts that element's sites, in the structure's order.", "The formation energy is relative to N₂ molecules, H₂ molecules, fcc Cu, graphite, O₂ molecules and solid Br₂.", "Our list of phases has no other structure of this formula, so none was compared.", "r²SCAN binds monovalent Cu in oxides too weakly against divalent Cu and the metal, by about 0.1 eV for each Cu atom in our test against measurement. So it makes Cu₂O unstable against CuO and Cu, though the real one is stable.", "Without a U, the gap in r²SCAN+rVV10 of a compound with moments on an open d shell can be several times too narrow.", "r²SCAN+rVV10 can choose the wrong magnetic order, or give one to a crystal that really has none."], "caution": "Some of these results are doubtful; see the notes after them.", "values": {"formation_energy_eV_per_atom": -0.149, "energy_above_hull_meV_per_atom": 258, "cohesive_energy_eV_per_atom": 4.68, "band_gap_eV": 1.6, "gap_is_direct": false, "least_direct_gap_eV": 1.62, "density_g_per_cm3": 1.85, "volume_Å3_per_atom": 9.52, "magnetic_order": "ferromagnetic", "kind_of_order_is_decided_in_this_method": false, "net_moment_μB_per_formula_unit": 1.0, "covalent_groups_of_non_metals_per_formula_unit": {"C11H13BrNO2": 2}, "dimensions_of_bonding": 0, "is_polar": false, "nearest_neighbours_Å": {"H–O": 0.99, "H–C": 1.08, "N–C": 1.29, "C–O": 1.3, "C–C": 1.38, "Cu–O": 1.9, "C–Br": 1.9}, "neighbours": {"N": "1 C at 1.29 Å, 1 O at 1.38 Å (C–N–O 114°) and 1 Cu at 1.94 Å", "H1, H2, H3, H4, H5, H6, H7, H8, H10, H11, H12 and H13": "1 C at 1.08 to 1.09 Å", "H9": "1 O at 0.99 Å, facing 1 O at 1.75 Å (O–H···O 142°)", "Cu": "2 O at 1.90 Å and 2 N at 1.94 Å [CuO₂N₂ square]", "C1, C2 and C9": "3 H at 1.09 Å and 1 C at 1.53 Å", "C3": "1 H at 1.09 Å, 1 N at 1.29 Å and 1 C at 1.44 Å (N–C–C 124°)", "C4": "4 C at 1.53 Å", "C5 and C11": "1 H at 1.08 to 1.09 Å and 2 C at 1.38 to 1.40 Å (C–C–C 121 to 123°)", "C6 and C7": "3 C at 1.39 to 1.53 Å", "C8": "1 O at 1.30 Å and 2 C at 1.41 and 1.43 Å", "C10": "2 C at 1.38 and 1.41 Å (124° apart) and 1 Br at 1.90 Å", "O1": "1 H at 0.99 Å and 1 N at 1.38 Å", "O2": "1 C at 1.30 Å and 1 Cu at 1.90 Å (C–O–Cu 128°)", "Br": "1 C at 1.90 Å"}, "lowest_mixture_of_other_formulas": [{"formula": "C", "share_of_atoms": 0.342}, {"formula": "CH4", "space_group": "I-43m", "share_of_atoms": 0.219, "formation_energy_eV_per_atom": -0.258, "structure_is_from": "the Materials Project"}, {"formula": "H2O", "space_group": "R-3", "share_of_atoms": 0.21, "formation_energy_eV_per_atom": -1.067, "structure_is_from": "the Materials Project"}, {"formula": "NH4Br", "space_group": "P-43m", "share_of_atoms": 0.21, "formation_energy_eV_per_atom": -0.6, "structure_is_from": "the Materials Project"}, {"formula": "Cu", "share_of_atoms": 0.018}], "energy_above_that_mixture_meV_per_atom": 258}, "structure": {"cell": {"a": 5.701, "b": 8.845, "c": 11.903, "alpha": 72.16, "beta": 81.89, "gamma": 72.08}, "sites": [["N", "2i", 0.0029, 0.7723, 0.024], ["H", "2i", -0.0066, 0.8094, 0.4672], ["H", "2i", 0.0574, 0.3763, 0.4403], ["H", "2i", 0.051, 0.0823, 0.3517], ["H", "2i", 0.0977, 0.2727, 0.2629], ["H", "2i", 0.1119, 0.5228, 0.0963], ["H", "2i", 0.1347, 0.7968, 0.7697], ["H", "2i", 0.1696, 0.3898, 0.6393], ["H", "2i", 0.2104, 0.6191, 0.4624], ["H", "2i", 0.2624, 0.1421, 0.0729], ["H", "2i", 0.3072, 0.923, 0.5019], ["H", "2i", 0.4127, 0.3784, 0.2288], ["H", "2i", 0.4647, 0.2608, 0.5073], ["H", "2i", 0.5156, 0.8174, 0.6147], ["Cu", "1a", 0, 0, 0], ["C", "2i", 0.0426, 0.7913, 0.6972], ["C", "2i", 0.0855, 0.6859, 0.5211], ["C", "2i", 0.1415, 0.6408, 0.0912], ["C", "2i", 0.2265, 0.7, 0.6161], ["C", "2i", 0.3104, 0.3853, 0.6934], ["C", "2i", 0.3271, 0.6407, 0.1614], ["C", "2i", 0.3644, 0.53, 0.6919], ["C", "2i", 0.3796, 0.7884, 0.1613], ["C", "2i", 0.4077, 0.8, 0.5534], ["C", "2i", 0.4349, 0.2336, 0.7641], ["C", "2i", 0.4569, 0.4872, 0.2334], ["O", "2i", 0.1717, 0.2557, 0.0304], ["O", "2i", 0.2706, 0.9355, 0.0969], ["Br", "2i", 0.3502, 0.0422, 0.7634]], "relaxed_in": "r²SCAN+rVV10", "before_relaxation": {"source": "a measured one from the Crystallography Open Database", "space_group": "P-1", "cell": {"a": 5.809, "b": 8.928, "c": 12.087, "alpha": 71.5, "beta": 82.94, "gamma": 72.69}, "sites": [["N", "2i", 0.0035, 0.7721, 0.0248], ["H", "2i", 0.0085, 0.7939, 0.4743], ["H", "2i", 0.0216, 0.3794, 0.443], ["H", "2i", 0.0315, 0.1045, 0.3531], ["H", "2i", 0.0639, 0.277, 0.27], ["H", "2i", 0.118, 0.5389, 0.0948], ["H", "2i", 0.1411, 0.7935, 0.7549], ["H", "2i", 0.1944, 0.3886, 0.6472], ["H", "2i", 0.2083, 0.6277, 0.4698], ["H", "2i", 0.232, 0.164, 0.075], ["H", "2i", 0.3177, 0.9076, 0.5085], ["H", "2i", 0.4168, 0.3942, 0.2324], ["H", "2i", 0.4793, 0.2567, 0.4971], ["H", "2i", 0.4989, 0.8091, 0.6135], ["Cu", "1a", 0, 0, 0], ["C", "2i", 0.0533, 0.7851, 0.6938], ["C", "2i", 0.0946, 0.6835, 0.5206], ["C", "2i", 0.1394, 0.6417, 0.0914], ["C", "2i", 0.2322, 0.6964, 0.6151], ["C", "2i", 0.3166, 0.383, 0.6951], ["C", "2i", 0.3236, 0.642, 0.1618], ["C", "2i", 0.3685, 0.5268, 0.6927], ["C", "2i", 0.3753, 0.789, 0.1613], ["C", "2i", 0.4083, 0.7983, 0.5545], ["C", "2i", 0.4405, 0.2326, 0.7662], ["C", "2i", 0.453, 0.4905, 0.2338], ["O", "2i", 0.167, 0.2578, 0.0316], ["O", "2i", 0.2645, 0.936, 0.0968], ["Br", "2i", 0.3572, 0.0418, 0.7668]]}}, "measured": ["Measured at 150 K: a = 5.809 Å, b = 8.928 Å, c = 12.087 Å, α = 71.50°, β = 82.94° and γ = 72.69° (Inorganic Chemistry, 2011; COD 4325066). The relaxed volume is 4.3% smaller. In the measured cell, the relaxed fractional coordinates put every atom but H within 0.09 Å of its measured place, and every H within 0.23 Å. A measured place of H is often rough, above all where it was found with X-rays, which hardly see H and put it too near the atom that it is bonded to."], "notes_on_the_results": {"notes": ["DFT reaches this structure both by itself and after a learned potential has taken the relaxation's first steps. No distortion of lower symmetry was looked for, except any that an order of spins or orbitals brings, so the crystal may be unstable against one.", "Another state ties with parallel spins, which are shown by convention.", "The lowest orders that were compared lie within 1 meV per magnetic atom of each other, so in this method the crystal would order only below about 10 K, if at all, unless other pairs of spins couple more strongly.", "The strongest bonds, judged by their lengths, form separate CuC₂₂O₄N₂H₂₆Br₂ groups, and the shortest contact between those is H–H at 2.20 Å. Between atoms other than H it is C–O at 3.19 Å.", "The magnetic order is undecided, since the lowest states are too close to rank with confidence.", "The gap depends on the order: in r²SCAN+rVV10 and on the same k-points, another state, with opposed spins and no net moment, has a gap that is 0.05 eV wider.", "The band gap is indirect, from a point near k = (0.23, 0.32, 0.48) to the zone-boundary point k = (0, 0, 0.5). Both edges of the gap belong to the minority spin. The least direct gap within one spin lies at a point near k = (0.13, 0.08, 0.37). Here k is in the reciprocal axes of the conventional cell."]}, "run_times": {"relaxation_and_ground_state": ["The learned potential PET-MAD, first guess at the structure, which DFT may not use (57 atoms): 44 s on 4 vCPUs (Intel Xeon).", "r²SCAN+rVV10 single point, 16 runs: from 8 s (57 atoms, 12 k-points, light settings) to 17 s (114 atoms, 8 k-points, spin-polarised, light settings) on 16 vCPUs (AMD EPYC), summing to 3.3 min.", "r²SCAN+rVV10 relaxation, 5 runs (spin-polarised): from 20 s (57 atoms, 24 k-points, 2 steps) to 81 s (57 atoms, 24 k-points, 14 steps) on 16 vCPUs (AMD EPYC), summing to 4.2 min.", "r²SCAN+rVV10 single point with band energies, 3 runs (57 atoms, 96 k-points, spin-polarised): from 53 s (bands at 30 k-points) to 79 s (bands at 111 k-points) on 16 vCPUs (AMD EPYC), summing to 3.1 min.", "Together these used 2.9 vCPU-hours."]}}